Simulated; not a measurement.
{"formula": "LaY2Al", "space_group": "P4/mmm", "property": "magnetic moments under pressure", "method": {"name": "r²SCAN, from cells of slightly less and more volume with the shape and atoms relaxed, at 0 K", "program": "dft", "known_error": "In our tests of r²SCAN on three strongly magnetic metals, the net moment's fall with pressure was within 12% of the measured one in two of them, but three times too small in YFe₂, and in 29 crystals whose d ln m/d ln V was 1 or more, another meta-GGA found no magnetic order in half, and typically differed by a factor of two in the rest."}, "notes": ["The remaining notes are on the crystal's structure and ground state.", "r²SCAN can give a metal moments that are too large, or that the real one lacks, and can choose the wrong order."], "structure": {"cell": {"a": 3.647, "c": 8.841}, "sites": [["La", "1a", 0, 0, 0], ["Y", "2h", 0.5, 0.5, 0.2943], ["Al", "1b", 0, 0, 0.5]], "relaxed_in": "r²SCAN", "starting_structure": "a calculated one from the Alexandria database"}, "values": {"log_moment_slope_with_log_volume": 1.32, "hydrostatic_bulk_modulus_GPa": 42.3}, "ground_state": {"method": "r²SCAN", "program": "dft", "energy_above_hull_meV_per_atom": 35, "magnetic_order": "antiferromagnetic"}, "notes_on_the_results": {"notes": ["With 2% less and more volume (steps of 0.02 in ln V), and the shape and atoms relaxed, in the same magnetic order, the pressure changes by +0.87 and −0.82 GPa, which is a bulk modulus of 42.3 GPa. Each 1% of volume changes a by 0.36% and c by 0.27%.", "The integral of the spin density's size, which is 0.52 μB per atom, changes by −2.74% when squeezed and by +2.53% when stretched, so d ln m/d ln V is 1.32."]}, "run_times": {"this_property": ["r²SCAN relaxation in a fixed cell, 5 runs (8 atoms, 392 k-points, spin-polarised): from 14 s (1 step) to 24 s (3 steps) on 16 vCPUs (AMD EPYC), summing to 96 s."]}}